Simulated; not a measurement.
{"formula": "AuGeSi", "space_group": "Pmm2", "property": "orbital make-up of the electronic states", "method": {"name": "r²SCAN, with Löwdin's projections of the states", "program": "our DFT code", "known_error": "In our tests on 61 crystals, our DFT code and VASP agreed within 0.05 eV on a centre and 1 point on a share nine times in ten, but another choice of orbitals often changes a share by 10 to 60% of itself, and typically moves a centre by 0.1 eV, or by 0.3 for an early metal's d and 0.7 for a metal's p."}, "notes": ["Our DFT code projects the states on free atoms' orbitals, made orthogonal by Löwdin's method, and our own script averages over energy, so counts and shares are approximate.", "A shell's centre is the mean energy of the middle 80% of its filled states, over all its element's atoms, and its marks are the means around their 10% and 90% points. Its count includes its share of the bonds, so a formally empty shell has one too.", "Energies are from the Fermi level, and states are counted down to −12 eV, or −17 for Ge 4s, Ge 4p and Si 3p. A shell may have gaps between its marks, so its centre is a mean and needn't be a level. Weight in a distant band can pull a mark far out, and the centre too.", "Densities of states are of both spins, and are converged to about 5%, except beside narrow peaks and in dips. Those at the Fermi level are averaged over about 0.1 eV, so beside a steep edge they take in its tail.", "The rest of the states lies in shells that aren't named, such as most elements' outer s, or in no orbital, as between the atoms. Most metals' empty p shells aren't projected on, so their neighbours' counts and shares take in part of that weight.", "These states are calculated without spin–orbit coupling, which would split Au 5d."], "values": {"filled_shells": {"Au 5d": {"electrons_per_atom": 9.6, "centre_eV": -4.36, "lower_mark_eV": -6.2, "upper_mark_eV": -3.0}, "Ge 4s": {"electrons_per_atom": 1.4, "centre_eV": -8.89, "lower_mark_eV": -11.4, "upper_mark_eV": -3.9}, "Ge 4p": {"electrons_per_atom": 2.7, "centre_eV": -3.3, "lower_mark_eV": -8.2, "upper_mark_eV": -0.8}, "Si 3p": {"electrons_per_atom": 2.8, "centre_eV": -3.55, "lower_mark_eV": -8.1, "upper_mark_eV": -1.0}}, "states_at_the_fermi_level_per_eV_per_atom": 0.17, "mean_states_per_eV_per_atom_in_ranges_from_the_fermi_level": {"−1.5 to 0 eV": 0.32, "−0.3 to 0 eV": 0.18, "0 to 0.3 eV": 0.16, "0 to 1.5 eV": 0.21}, "shares_at_the_fermi_level_percent": {"Ge 4p": 37, "Si 3p": 34, "Au 5d": 10, "Ge 4s": 5, "the rest": 15}, "states_at_the_fermi_level_per_eV_per_atom_of_its_element": {"Au 5d": 0.051, "Ge 4s": 0.023, "Ge 4p": 0.18, "Si 3p": 0.17}}, "structure": {"cell": {"a": 3.94, "b": 3.904, "c": 8.822}, "sites": [["Au", "1a", 0, 0, 0], ["Au", "1c", 0.5, 0, 0.2099], ["Ge", "1a", 0, 0, 0.3785], ["Ge", "1b", 0, 0.5, 0.542], ["Si", "1c", 0.5, 0, 0.8495], ["Si", "1d", 0.5, 0.5, 0.6996]], "relaxed_in": "r²SCAN", "starting_structure": "a calculated one from the Alexandria database"}, "ground_state": {"method": "r²SCAN", "program": "our DFT code", "energy_above_hull_meV_per_atom": 84, "magnetic_order": "none"}, "notes_on_the_results": {"notes": ["Within 1.5 eV of the Fermi level the density of states, per eV and atom and averaged over about 0.1 eV, is highest (0.47) at the lower end of that range. Within 1.5 eV of the Fermi level it is lowest (0.16) at +0.15 eV."]}, "run_times": {"this_property": ["Our DFT code, r²SCAN single point with density of states (6 atoms, 324 k-points, 2,312-point k-mesh for the density of states): 14 s on 16 vCPUs (AMD EPYC)."]}}